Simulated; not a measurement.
{"formula": "BaSrMgAs2", "space_group": "Cmc2_1", "property": "large polarons", "method": {"name": "r²SCAN+rVV10, by Fröhlich's model and Feynman's solution of it, from the band masses, the Born charges and the vibrations at Γ, with the response to a field in r²SCAN", "program": "dft", "known_error": "In our tests on six simple semiconductors and halides, the electrons' coupling lay within 20% of the value that follows from measurements in five (listed by Devreese, arXiv:cond-mat/0004497) and was half of it in CuCl (whose measured phonon we took from memory), and holes, edges of d or f bands and compounds of Pb, Bi or Po weren't tested."}, "notes": ["Spin–orbit coupling is left out. Where an edge is made of the levels of As, other than s levels, it can change that carrier's mass severalfold, and the other values change with the mass.", "Masses are in electron masses, at the polar phonons' energy from each band edge, and α is the Fröhlich coupling. The model leaves out short-range forces, which can trap a carrier whatever its α.", "Here k is in the reciprocal vectors of the cell that is given.", "The remaining notes are on the crystal's structure and ground state.", "The gap in r²SCAN+rVV10 is typically 20 to 30% too narrow, by our tests."], "caution": "Some of these results are doubtful; see the notes after them.", "structure": {"cell": {"a": 4.53, "b": 17.522, "c": 7.593}, "sites": [["Ba", "4a", 0, 0.2026, 0], ["Sr", "4a", 0, 0.0322, 0.3169], ["Mg", "4a", 0, 0.4079, 0.1643], ["As", "4a", 0, 0.1644, 0.5801], ["As", "4a", 0, 0.4435, 0.522]], "relaxed_in": "r²SCAN+rVV10", "starting_structure": "a calculated one, made by putting other elements into a structure from the Materials Project or the Crystallography Open Database and relaxing it with the learned potential PET-OMat"}, "values": {"electron_frohlich_coupling": 0.984, "electron_polaron_binding_meV": 23, "electron_polaron_mass_m_e": 0.44, "hole_frohlich_coupling": 1.2, "hole_polaron_binding_meV": 28, "hole_polaron_mass_m_e": 0.72, "mean_longitudinal_polar_phonon_meV": 23}, "ground_state": {"method": "r²SCAN+rVV10", "program": "dft", "energy_above_hull_meV_per_atom": 0, "magnetic_order": "none"}, "notes_on_the_results": {"notes": ["ε∞ is 7.75 and ε₀ is 14.9, and 1/ε∞ − 1/ε₀, as a mean over directions, is 0.0618. The longitudinal polar modes that screen most lie between 16 and 35 meV.", "Electrons, at the zone-boundary point k = (0, 1, 0): the conductivity mass is 0.35, and α uses ⟨√m⟩² = 0.42. Summed over the polar modes, α is 0.98, and with a mean phonon of 23 meV the length √(ħ/2mω) is 19.8 Å. The polaron is bound by 23.1 meV, and its mass is 0.44. With the band's anisotropy, the coupling is taken to add to the polaron's mass as α = 1.18 would in a round band. By direction and band, the masses run from about 0.17 to 0.86 or more, so one mass stands for them only roughly.", "Holes, at Γ: the conductivity mass is 0.53, and α uses ⟨√m⟩² = 0.63. Summed over the polar modes, α is 1.20, and with a mean phonon of 23 meV the length √(ħ/2mω) is 16.1 Å. The polaron is bound by 28.5 meV, and its mass is 0.72. With the band's anisotropy, the coupling is taken to add to the polaron's mass as α = 1.61 would in a round band. By direction and band, the masses run from about 0.21 to 1.4 or more, so one mass stands for them only roughly.", "With so narrow a calculated gap, ε∞ and a light band's mass can be far off, and the polarons' values with them."]}, "run_times": {"this_property": ["r²SCAN+rVV10 finite-difference Γ-point phonons with their ground state (10 atoms, 80 k-points): 1.9 min on 16 vCPUs (AMD EPYC).", "r²SCAN DFPT permittivity and Born charges with their ground state (10 atoms, 80 k-points, 270-point k-mesh for the density and further k-points of its own for the field's response): 17 min on 4 vCPUs (AMD EPYC 7R43).", "r²SCAN+rVV10 single point with band energies, 2 runs (10 atoms, 36 k-points, bands at 56 k-points): 7 to 10 s each on 16 vCPUs (AMD EPYC).", "Together these used 1.7 vCPU-hours."]}}